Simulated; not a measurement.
{"formula": "Ni6Zn2Al", "space_group": "P-62m", "property": "orbital make-up of the electronic states", "method": {"name": "r²SCAN, with Löwdin's projections of the states", "program": "our DFT code", "known_error": "In our tests on 61 crystals, our DFT code and VASP agreed within 0.05 eV on a centre and 1 point on a share nine times in ten, but another choice of orbitals often changes a share by 10 to 60% of itself, and typically moves a centre by 0.1 eV, or by 0.3 for an early metal's d and 0.7 for a metal's p."}, "notes": ["Our DFT code projects the states on free atoms' orbitals, made orthogonal by Löwdin's method, and our own script averages over energy, so counts and shares are approximate.", "A shell's centre is the mean energy of the middle 80% of its filled states, over all its element's atoms, and its marks are the means around their 10% and 90% points. Its count includes its share of the bonds, so a formally empty shell has one too.", "In our tests against measurement (in arXiv:1505.05245 and arXiv:2007.11150), r²SCAN put the d states of Zn and Cd 1.6 to 3.2 eV too high.", "Energies are from the Fermi level, and states are counted down to −12 eV, or −17 for Zn 3d and Al 3p. A shell may have gaps between its marks, so its centre is a mean and needn't be a level. Weight in a distant band can pull a mark far out, and the centre too.", "Densities of states are of both spins, and are converged to about 5%, except beside narrow peaks and in dips. Those at the Fermi level are averaged over about 0.1 eV, so beside a steep edge they take in its tail.", "The rest of the states lies in shells that aren't named, such as most elements' outer s, or in no orbital, as between the atoms. Most metals' empty p shells aren't projected on, so their neighbours' counts and shares take in part of that weight."], "values": {"filled_shells": {"Ni 3d": {"electrons_per_atom": 9.0, "centre_eV": -1.69, "lower_mark_eV": -3.4, "upper_mark_eV": -0.5}, "Zn 3d": {"electrons_per_atom": 10.0, "centre_eV": -7.35, "lower_mark_eV": -7.7, "upper_mark_eV": -6.7}, "Al 3p": {"electrons_per_atom": 2.5, "centre_eV": -4.36, "lower_mark_eV": -7.8, "upper_mark_eV": -1.4}}, "states_at_the_fermi_level_per_eV_per_atom": 0.57, "mean_states_per_eV_per_atom_in_ranges_from_the_fermi_level": {"−1.5 to 0 eV": 1.88, "−0.3 to 0 eV": 0.7, "0 to 0.3 eV": 0.58, "0 to 1.5 eV": 0.42}, "shares_at_the_fermi_level_percent": {"Ni 3d": 79, "Al 3p": 4, "Zn 3d": 1, "the rest": 17}, "states_at_the_fermi_level_per_eV_per_atom_of_its_element": {"Ni 3d": 0.67, "Zn 3d": 0.013, "Al 3p": 0.2}}, "structure": {"cell": {"a": 6.807, "c": 2.527}, "sites": [["Ni", "3f", 0.2993, 0, 0], ["Ni", "3g", 0.6393, 0, 0.5], ["Zn", "2c", "1/3", "2/3", 0], ["Al", "1b", 0, 0, 0.5]], "relaxed_in": "r²SCAN", "starting_structure": "a calculated one from the Alexandria database"}, "ground_state": {"method": "r²SCAN", "program": "our DFT code", "energy_above_hull_meV_per_atom": 119, "magnetic_order": "none"}, "notes_on_the_results": {"notes": ["Within 1.5 eV of the Fermi level the density of states, per eV and atom and averaged over about 0.1 eV, is highest (3.36) at −0.65 eV. It stays above half of that from −0.88 to −0.33 eV. Within 1.5 eV of the Fermi level it is lowest (0.26) at the upper end of that range."]}, "run_times": {"this_property": ["Our DFT code, r²SCAN single point with density of states (9 atoms, 504 k-points, 3,146-point k-mesh for the density of states): 2.5 min on 4 vCPUs (Intel Xeon)."]}}